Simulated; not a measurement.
{"formula": "RbAgZrSe2S", "space_group": "P2_1/m", "property": "refractive index and optical absorption", "method": {"name": "r²SCAN+rVV10 by independent particles, moved to HSE06's gap, without excitons, local fields, phonons or spin–orbit coupling", "program": "dft", "known_error": "In our tests on 54 crystals with direct gaps over 1.2 eV, it missed the refractive index measured below the gap by 3% on average, while Abbe numbers were about a quarter too high, and absorption near the edge was often only half the measured."}, "notes": ["The onsets share the error of HSE06's gap. In our tests on nine compounds of Cu with an early transition metal, HSE06 was usually too wide, by 0.3 eV on average, and in two such oxides of Ag it was within 0.25.", "The remaining notes are on the crystal's structure and ground state.", "r²SCAN+rVV10 puts Cu's and Ag's filled d levels too high, so such a compound's gap is typically 0.6 to 1.1 eV too narrow, and can close."], "caution": "Some of these results are doubtful; see the notes after them.", "structure": {"cell": {"a": 8.442, "b": 3.93, "c": 9.914, "beta": 111.04}, "sites": [["Rb", "2e", 0.2439, 0.25, 0.2256], ["Ag", "2e", 0.4283, 0.25, 0.8937], ["Zr", "2e", 0.8174, 0.25, 0.3487], ["Se", "2e", 0.3931, 0.25, 0.6228], ["Se", "2e", 0.7696, 0.25, 0.069], ["S", "2e", 0.9693, 0.25, 0.6291]], "relaxed_in": "r²SCAN+rVV10", "starting_structure": "a calculated one from the Open Quantum Materials Database"}, "values": {"refractive_index_at_long_wavelengths": 2.63, "electronic_permittivity": 6.92, "refractive_index_at_589_nm": 3.08, "refractive_index_at_589_nm_by_polarisation": {"at 18° from a": 2.73, "at 39° from c": 3.17, "along b": 3.32}, "birefringence_at_long_wavelengths": 0.257, "birefringence_at_589_nm": 0.591, "abbe_number": null, "onset_of_direct_absorption_at_1_per_μm_eV": 2.05, "onset_above_band_gap_eV": 0.9, "onset_of_direct_absorption_at_10_per_μm_eV": 2.54, "direct_absorption_at_589_nm_per_μm": 1.7, "efficiency_of_an_ideal_solar_cell_0.5_μm_thick_by_direct_absorption_percent": 16.4}, "ground_state": {"method": "r²SCAN+rVV10", "program": "dft", "energy_above_hull_meV_per_atom": 0, "magnetic_order": "none"}, "notes_on_the_results": {"notes": ["Every transition is moved up by 0.48 eV, which makes the least direct gap 1.27 eV, as in HSE06. The band gap in HSE06 is 1.15 eV, and without phonons nothing is absorbed between the two.", "The transition across r²SCAN+rVV10's least direct gap, at Γ, is forbidden or nearly so: its Kane energy 2|p|²/m is under 0.01 eV. The first transition at that point whose mean Kane energy is 1 eV or more lies 1.24 eV higher.", "Direct absorption that is under 1 per μm, but can still matter in a thick piece, begins at the least direct gap of 1.27 eV.", "Some polarisation reaches 1 per μm at 1.55 eV, but from 1.68 to 1.98 eV none does, and only at 2.26 eV do they all. The first polarisation lies along b and the last at 18° from a, 90° apart. In between, the strongest absorption falls back to 0.73 per μm, at 1.87 eV.", "Up to 8 eV, the mean ε₂, smoothed by 0.1 eV, has peaks of 9.4 at 3.5 eV and 8.2 at 5.5 eV.", "Light of 589 nm lies above the direct gap, so the index there is the real part of a complex one, which we haven't tested and which can change fast with the wavelength. The mean index rises by 0.4476 from 656 to 486 nm, for an Abbe number of 4.7, which doesn't count, since the crystal absorbs at or near those wavelengths.", "Sunlight (AM1.5G) offers 42.3 mA/cm² above the band gap of 1.15 eV, of which a film 500 nm thick on a mirror, with no reflection at its front, absorbs 21.1 by direct transitions. With only the radiative loss of a perfect absorber with that gap, a film's efficiency would be 16.4%.", "A weaker band lies below the main absorption, and the onset at 1 per μm may be either's."]}, "run_times": {"this_property": ["HSE06 single point with band energies (12 atoms, 48 k-points, bands at 3 k-points): 24 s on 16 vCPUs (AMD EPYC).", "HSE06 single point (12 atoms, 48 k-points): 22 s on 16 vCPUs (AMD EPYC).", "r²SCAN+rVV10 single point with independent-particle optics (12 atoms, 120 k-points, 60-point k-mesh for the optics, 144 bands, k·p interpolation between the k-points): 30 s on 16 vCPUs (AMD EPYC).", "r²SCAN+rVV10 single point with independent-particle optics (12 atoms, 120 k-points, 1 k-point for the optics, 29 empty bands): 17 s on 16 vCPUs (AMD EPYC).", "Together these used 25 vCPU-minutes."]}}